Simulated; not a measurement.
{"formula": "Ba2MnNbO6", "space_group": "I4/mmm", "property": "effective masses", "method": {"name": "r²SCAN+U without spin–orbit coupling or phonons, as the bare bands' conductivity masses, averaged over each edge's carriers at 300 K", "program": "The DFT code and BoltzTraP2 26.3.1", "known_error": "We have no test on magnets, whose masses depend strongly on the functional and the U."}, "notes": ["A carrier's mass is the harmonic mean over directions.", "The distance to the next band is the least at one k-point, among the states within 0.1 eV of the edge.", "The moments are held in their order, which a real crystal may have lost at 300 K. Another order, even of nearly the same energy, can halve or double a heavy mass.", "Values are capped at 50 mₑ. A heavier mass is only rough, and the interpolation's noise can make it far too light.", "These masses can depend strongly on the U, and with the same U two codes differed by a quarter in one of our tests. Real carriers in such a crystal may hop as small polarons, which are left out.", "The remaining notes are on the crystal's structure and ground state.", "In our tests on oxides, the gap in r²SCAN with a U missed measured ones by 0.5 eV on average, and was about as often too wide as too narrow.", "r²SCAN+U can choose the wrong magnetic order, or give one to a crystal that really has none."], "caution": "Some of these results are doubtful; see the notes after them.", "values": {"electron_mass_mₑ": 0.52, "electron_masses_by_direction_mₑ": {"in the ab plane": 0.35, "along c": "over 50"}, "electron_density_of_states_mass_mₑ": 2.1, "effective_density_of_conduction_states_at_300_K_per_cm3": 7.6e+19, "distance_to_the_next_conduction_band_of_its_spin_eV": 1.22, "hole_mass_mₑ": 0.77, "hole_masses_by_direction_mₑ": {"in the ab plane": 2.2, "along c": 0.33}, "hole_density_of_states_mass_mₑ": 1.9, "effective_density_of_valence_states_at_300_K_per_cm3": 6.3e+19, "distance_to_the_next_valence_band_of_its_spin_eV": 1.05}, "structure": {"cell": {"a": 5.6, "c": 8.588}, "sites": [["Ba", "4d", 0, 0.5, 0.25], ["Mn", "2a", 0, 0, 0], ["Nb", "2b", 0, 0, 0.5], ["O", "4e", 0, 0, 0.2709], ["O", "8h", 0.2458, 0.2458, 0]], "relaxed_in": "r²SCAN+U (U = 1.7 eV on Mn)", "starting_structure": "a calculated one from the Materials Project"}, "ground_state": {"method": "r²SCAN+U", "program": "dft", "energy_above_hull_meV_per_atom": 1, "magnetic_order": "antiferromagnetic"}, "notes_on_the_results": {"notes": ["Electrons: 0.35 mₑ in the ab plane and 1000 along c, with a harmonic mean of 0.52. Their density-of-states mass, with all bands and valleys, is 2.09 mₑ. At the edge's own wavevector, the next band of its spin lies 1.32 eV higher. Among the states within 0.1 eV of the edge, that vertical distance falls to about 1.22 eV.", "The gap of these bands, 0.98 eV, is well under HSE06's, 2.46, but HSE06 can overstate the gaps of such compounds, so either may be the nearer.", "The magnetic cell is twice as large as the crystal's primitive cell. That folds the bands, so the next band can be the same one, brought from another wavevector."]}, "run_times": {"this_property": ["r²SCAN+U single point with band energies, 6 runs (20 atoms, 216 k-points, spin-polarised): from 26 s (bands at 42 k-points) to 1.7 min (bands at 253 k-points) on 16 vCPUs (AMD EPYC), summing to 5.9 min.", "BoltzTraP2, band interpolation and Boltzmann transport (20 atoms, 4 bands, 720 irreducible k-points): 17 s on 4 vCPUs (Intel Xeon).", "Together these used 96 vCPU-minutes."]}}